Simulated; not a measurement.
{"formula": "Tl2MgBrCl3", "space_group": "Immm", "property": "electric field gradients and quadrupole couplings", "method": {"name": "r²SCAN+rVV10", "program": "dft", "known_error": "In our tests on 74 crystals, 83 quadrupole couplings of various elements lay typically 10% from the measured ones, and within 25% four times in five, though small ones can be far off."}, "notes": ["The gradients are for atoms at rest. Vzz is the tensor's principal value of largest size. A coupling is the size of eQVzz/h, for the isotope's tabulated quadrupole moment Q (Stone, IAEA, INDC(NDS)-0833, 2021). A site's number counts its element's sites in the structure's order.", "Spin–orbit coupling is left out, which can move the gradients at and beside Tl. In our tests it moved some heavy elements' by next to nothing, and Bi's in Bi₂Se₃ by over half.", "We haven't compared a gradient at Tl with measurement, so the known error doesn't cover it.", "The remaining notes are on the crystal's structure and ground state.", "Without spin–orbit coupling, the gap in r²SCAN+rVV10 of a halide of Tl or Pb is typically about 10% too narrow.", "With spin–orbit coupling a gap in r²SCAN+rVV10 is usually too narrow, so it needn't be nearer the real one than the gap without."], "structure": {"cell": {"a": 4.898, "b": 5.207, "c": 15.758}, "sites": [["Tl", "4i", 0, 0, 0.3545], ["Mg", "2a", 0, 0, 0], ["Br", "2d", 0.5, 0, 0.5], ["Cl", "2b", 0, 0.5, 0.5], ["Cl", "4i", 0, 0, 0.1581]], "relaxed_in": "r²SCAN+rVV10", "starting_structure": "a calculated one from the Alexandria database"}, "values": {"sites": {"Tl": {"Vzz_1e21_V_per_m2": -6.5, "asymmetry": 0.59}, "Mg": {"Vzz_1e21_V_per_m2": 0.68, "asymmetry": 0.72, "isotope": "25Mg", "quadrupole_coupling_size_MHz": 3.25, "highest_NQR_line_MHz": 0.9}, "Br": {"Vzz_1e21_V_per_m2": 9.87, "asymmetry": 0.25, "isotope": "79Br", "quadrupole_coupling_size_MHz": 73.7, "highest_NQR_line_MHz": 37.2}, "Cl1": {"Vzz_1e21_V_per_m2": 6.82, "asymmetry": 0.29, "Vzz_axis": "along a (towards a neighbouring Mg)", "isotope": "35Cl", "quadrupole_coupling_size_MHz": 13.5, "highest_NQR_line_MHz": 6.83}, "Cl2": {"Vzz_1e21_V_per_m2": 4.47, "asymmetry": 0.17, "Vzz_axis": "along c (towards a neighbouring Mg)", "isotope": "35Cl", "quadrupole_coupling_size_MHz": 8.84, "highest_NQR_line_MHz": 4.44}}}, "ground_state": {"method": "r²SCAN+rVV10", "program": "dft", "energy_above_hull_meV_per_atom": 73, "magnetic_order": "none"}, "notes_on_the_results": {"notes": ["By Löwdin's projections, Cl1's p orbital along the axis of Vzz holds 1.87 electrons, and the two across it 1.90 each on average; Cl2's p orbital along the axis of Vzz holds 1.83 electrons, and the two across it 1.89 each on average. These counts move charge from anions to cations, so they compare only between sites with like neighbours, and to about 0.03 electron. In our tests an imbalance of under 0.2 electron followed the gradient poorly."]}, "run_times": {"this_property": ["r²SCAN+rVV10 single point with electric field gradients (7 atoms, 192 k-points): 18 s on 4 vCPUs (Intel Xeon).", "r²SCAN+rVV10 single point (7 atoms, 192 k-points): 20 s on 4 vCPUs (Intel Xeon).", "Together these used 2.5 vCPU-minutes."]}}